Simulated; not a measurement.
{"formula": "CuSn(NH3)2(OH)6", "space_group": "P-1", "property": "relaxed structure and formation energy", "method": {"name": "r²SCAN+rVV10", "program": "dft", "known_error": "On molecular and organic crystals with hydrogen in our tests, none with a Hubbard U, it put 14 formation energies 0.1 eV per atom below their measured enthalpies, and made volumes 5% too small, on average. Its competing phases and elements may have used any of our builds. Put on one zero, their energies agreed within 0.13 meV per atom in nine of ten, but about one magnetic run in fifty ended in another state."}, "notes": ["The values with spin–orbit coupling rest on a further run, with no atom moved and the spins started along c. All the others leave it out.", "The hull is built from a list of measured and predicted phases of these elements, in the same method. Most of those were relaxed by a learned potential and then loosely by DFT, which in a few left the potential's cell as it was.", "In our tests the cohesive energies of 22 transition metals missed by 0.4 eV per atom on average, and a compound carries its elements' errors in proportion.", "The formation energy leaves out zero-point energy, which matters with so much hydrogen, and in our tests those of compounds rich in N–H bonds lay 0.06 to 0.19 eV per atom below their measured enthalpies.", "A label such as H1 counts that element's sites, in the structure's order.", "Our list of phases has no other structure of this formula, so none was compared.", "r²SCAN binds monovalent Cu in oxides too weakly against divalent Cu and the metal, by about 0.1 eV for each Cu atom in our test against measurement. So it makes Cu₂O unstable against CuO and Cu, though the real one is stable.", "Its gap is called direct or indirect in the zone of the magnetic cell, which is twice as large as the crystal's primitive cell and folds its bands.", "Without a U, the gap in r²SCAN+rVV10 of a compound with moments on an open d shell can be several times too narrow.", "r²SCAN+rVV10 can choose the wrong magnetic order, or give one to a crystal that really has none."], "structure": {"cell": {"a": 4.8, "b": 5.536, "c": 6.584, "alpha": 107.72, "beta": 91.88, "gamma": 93.11}, "sites": [["N", "2i", 0.2541, 0.3101, 0.0541], ["H", "2i", 0.1811, 0.4747, 0.1482], ["H", "2i", 0.2313, 0.6516, 0.6261], ["H", "2i", 0.2873, 0.337, 0.9088], ["H", "2i", 0.3968, 0.9789, 0.2492], ["H", "2i", 0.4255, 0.2945, 0.548], ["H", "2i", 0.4429, 0.2932, 0.1218], ["Cu", "1a", 0, 0, 0], ["Sn", "1b", 0, 0, 0.5], ["O", "2i", 0.2108, 0.8888, 0.2161], ["O", "2i", 0.2466, 0.331, 0.6135], ["O", "2i", 0.283, 0.8329, 0.6477]], "relaxed_in": "r²SCAN+rVV10", "before_relaxation": {"source": "a measured one from the Crystallography Open Database", "space_group": "P-1", "cell": {"a": 4.885, "b": 5.643, "c": 6.621, "alpha": 107.69, "beta": 91.83, "gamma": 93.58}, "sites": [["N", "2i", 0.2464, 0.3129, 0.06], ["H", "2i", 0.143, 0.435, 0.145], ["H", "2i", 0.221, 0.68, 0.63], ["H", "2i", 0.268, 0.325, 0.925], ["H", "2i", 0.368, 0.98, 0.25], ["H", "2i", 0.4, 0.295, 0.555], ["H", "2i", 0.411, 0.29, 0.11], ["Cu", "1a", 0, 0, 0], ["Sn", "1b", 0, 0, 0.5], ["O", "2i", 0.2057, 0.8924, 0.221], ["O", "2i", 0.2391, 0.327, 0.6114], ["O", "2i", 0.2727, 0.8399, 0.6548]]}}, "values": {"formation_energy_eV_per_atom": -0.925, "energy_above_hull_meV_per_atom": 17, "cohesive_energy_eV_per_atom": 3.76, "band_gap_eV": 1.99, "gap_is_direct": false, "least_direct_gap_eV": 2.02, "density_g_per_cm3": 3.18, "volume_Å3_per_atom": 7.55, "magnetic_order": "antiferromagnetic", "kind_of_order_is_decided_in_this_method": true, "net_moment_μB_per_formula_unit": 0.0, "formation_energy_with_spin_orbit_eV_per_atom": -0.924, "band_gap_with_spin_orbit_eV": 1.99, "dimensions_of_bonding": 1, "is_polar": false, "nearest_neighbours_Å": {"H–O": 0.98, "N–H": 1.02, "Cu–O": 1.98, "Sn–O": 2.05}, "neighbours": {"N": "3 H (2 at 1.02 and 1 at 1.03 Å) and 1 Cu at 1.98 Å", "H1": "1 N at 1.02 Å, facing 1 O at 2.19 Å (N–H···O 143°)", "H2, H4 and H5": "1 O at 0.98 to 0.99 Å, facing 1 O at 1.76 to 1.95 Å (O–H···O 162 to 171°)", "H3": "1 N at 1.03 Å, facing 1 O at 1.94 Å (N–H···O 163°)", "H6": "1 N at 1.02 Å, facing 1 O at 2.27 Å (N–H···O 153°)", "Cu": "4 O (2 at 1.98 and 2 at 2.67 Å) and 2 N at 1.98 Å [CuO₂N₂ square]", "Sn": "6 O (2 at 2.05, 2 at 2.06 and 2 at 2.09 Å) [SnO₆ octahedron]", "O1": "1 H at 0.98 Å, 1 Cu at 1.98 Å and 1 Sn at 2.09 Å (Cu–O–Sn 108°)", "O2": "1 H at 0.98 Å and 1 Sn at 2.05 Å", "O3": "1 H at 0.99 Å, 1 Sn at 2.06 Å and 1 Cu at 2.67 Å (Sn–O–Cu 87°)"}, "shortest_distances_of_other_pairs_Å": {"Cu–Sn": 3.29}, "lowest_mixture_of_other_formulas": [{"formula": "NH3·H2O", "space_group": "Pbca", "share_of_atoms": 0.424, "formation_energy_eV_per_atom": -0.675}, {"formula": "H2O", "space_group": "R-3", "share_of_atoms": 0.364, "formation_energy_eV_per_atom": -1.067, "structure_is_from": "the Materials Project"}, {"formula": "SnO2", "space_group": "P4_2/mnm", "share_of_atoms": 0.136, "formation_energy_eV_per_atom": -1.953, "structure_is_from": "the Materials Project"}, {"formula": "Cu", "share_of_atoms": 0.045}, {"formula": "N2", "space_group": "P4_2/mnm", "share_of_atoms": 0.03, "formation_energy_eV_per_atom": -0.047, "structure_is_from": "the Materials Project"}], "energy_above_that_mixture_meV_per_atom": 17}, "measured": ["Measured at an unlisted temperature: a = 4.885 Å, b = 5.643 Å, c = 6.621 Å, α = 107.69°, β = 91.83° and γ = 93.58° (Dubler et al., Zeitschrift für anorganische und allgemeine Chemie 421, 61, 1976; COD 1524273). The relaxed volume is 4.1% smaller. In the measured cell, the relaxed fractional coordinates put every atom but H within 0.08 Å of its measured place, and every H within 0.28 Å. A measured place of H is often rough, above all where it was found with X-rays, which hardly see H and put it too near the atom that it is bonded to.", "Measured: volume 7.88 Å³/atom (diffraction)."], "notes_on_the_results": {"notes": ["DFT reaches this structure both by itself and after a learned potential has taken the relaxation's first steps. No distortion of lower symmetry was looked for, except any that an order of spins or orbitals brings, so the crystal may be unstable against one.", "Through its 2 N and 4 O, Cu shares edges with 2 Sn. Through its 6 O, Sn shares edges with 2 Cu.", "The strongest bonds, judged by their lengths, form chains, and the shortest contact between those is H–O at 1.76 Å. Between atoms other than H it is O–O at 2.71 Å.", "The formation energy is relative to N₂ molecules, H₂ molecules, fcc Cu, grey Sn and O₂ molecules."]}, "run_times": {"relaxation_and_ground_state": ["The learned potential PET-MAD, first guess at the structure, which DFT may not use (22 atoms): 12 s on 4 vCPUs (AMD EPYC).", "r²SCAN+rVV10 single point, 14 runs: from 6 s (22 atoms, 60 k-points, light settings) to 11 s (44 atoms, 32 k-points, spin-polarised, light settings) on 16 vCPUs (AMD EPYC), summing to 1.9 min.", "r²SCAN+rVV10 relaxation, 4 runs (spin-polarised): from 15 s (22 atoms, 36 k-points, 8 steps) to 32 s (44 atoms, 120 k-points, 2 steps) on 16 vCPUs (AMD EPYC), summing to 81 s.", "r²SCAN+rVV10 single point with band energies, 3 runs (44 atoms, spin-polarised): from 10 s (24 k-points, bands at 13 k-points) to 39 s (120 k-points, bands at 101 k-points) on 16 vCPUs (AMD EPYC), summing to 71 s.", "r²SCAN+rVV10+SOC single point with band energies (44 atoms, 24 k-points, bands at 13 k-points): 2.2 min on 16 vCPUs (AMD EPYC).", "Together these used 1.8 vCPU-hours."]}}